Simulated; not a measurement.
{"formula": "BaAg6Bi2", "space_group": "P4/mmm", "property": "Bader charges", "method": {"name": "r²SCAN+rVV10, with Bader's analysis of the density", "program": "our DFT code", "known_error": "In our tests on over 100 crystals, our DFT code's and VASP's mean charges of an element differed by 0.01 e in the median, and by about 0.3 e at most, in perchlorates, where our DFT code's match a calculation with all the electrons."}, "notes": ["Sites are numbered by element in the order of the structure's list, and are given only where an element's atoms differ by 0.05 e or more.", "A Bader charge is not an oxidation state: in a salt it's usually smaller, and in an alloy it also counts how the atoms share the space.", "Our own script averages the atoms' charges, and gives any maximum of the density on a bond between two like atoms of a non-metal or metalloid to those atoms.", "Electrons between the atoms, as in an electride, count as an atom's unless the density has a maximum there.", "The values leave out spin–orbit coupling."], "values": {"mean_charges_e": {"Ba": 1.31, "Ag": -0.05, "Bi": -0.49}, "charges_of_unlike_sites_e": {"Ag1": -0.02, "Ag2": -0.02, "Ag3": -0.07}, "mean_basin_volumes_Å3": {"Ba": 29.7, "Ag": 19.6, "Bi": 34.3}}, "structure": {"cell": {"a": 4.712, "c": 9.734}, "sites": [["Ba", "1a", 0, 0, 0], ["Ag", "1b", 0, 0, 0.5], ["Ag", "1d", 0.5, 0.5, 0.5], ["Ag", "4i", 0, 0.5, 0.3403], ["Bi", "2h", 0.5, 0.5, 0.1687]], "relaxed_in": "r²SCAN+rVV10", "starting_structure": "a calculated one from the Alexandria database"}, "ground_state": {"method": "r²SCAN+rVV10", "program": "our DFT code", "energy_above_hull_meV_per_atom": 66, "magnetic_order": "none"}, "run_times": {"this_property": ["Our DFT code, r²SCAN+rVV10 single point with Bader charges (9 atoms, 432 k-points): 33 s on 4 vCPUs (AMD EPYC)."]}}